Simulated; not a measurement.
{"formula": "Sr3GaN3", "space_group": "P6_3/m", "property": "large polarons", "method": {"name": "r²SCAN, by Fröhlich's model and Feynman's solution of it, from the band masses, the Born charges and the vibrations at Γ", "program": "dft", "known_error": "In our tests on six simple semiconductors and halides, the electrons' coupling lay within 20% of the value that follows from measurements in five (listed by Devreese, arXiv:cond-mat/0004497) and was half of it in CuCl (whose measured phonon we took from memory), and holes, edges of d or f bands and compounds of Pb, Bi or Po weren't tested."}, "notes": ["Masses are in electron masses, at the polar phonons' energy from each band edge, and α is the Fröhlich coupling. The model leaves out short-range forces, which can trap a carrier whatever its α."], "caution": "Some of these results are doubtful; see the notes after them.", "values": {"electron_frohlich_coupling": 0.811, "electron_polaron_binding_meV": 41, "electron_polaron_mass_m_e": 0.28, "hole_frohlich_coupling": 2.38, "hole_polaron_binding_meV": 126, "hole_polaron_mass_m_e": null, "mean_longitudinal_polar_phonon_meV": 50}, "structure": {"cell": {"a": 7.569, "c": 5.408}, "sites": [["Sr", "6h", 0.358, 0.072, 0.25], ["Ga", "2c", "1/3", "2/3", 0.25], ["N", "6h", 0.0956, 0.693, 0.25]], "relaxed_in": "r²SCAN", "starting_structure": "a measured one from the Crystallography Open Database"}, "ground_state": {"method": "r²SCAN", "program": "dft", "energy_above_hull_meV_per_atom": 0, "magnetic_order": "none"}, "notes_on_the_results": {"notes": ["ε∞ is 6.06 and ε₀ is 14.1, and 1/ε∞ − 1/ε₀, as a mean over directions, is 0.0959. The longitudinal polar modes that screen most lie between 28 and 76 meV.", "Electrons, at Γ: the conductivity mass is 0.24, and α uses ⟨√m⟩² = 0.24. Summed over the polar modes, α is 0.81, and with a mean phonon of 50 meV the length √(ħ/2mω) is 17.9 Å. The polaron is bound by 40.6 meV, and its mass is 0.28.", "Holes, at K: the conductivity mass is 1.7, and α uses ⟨√m⟩² = 2.6. Summed over the polar modes, α is 2.38, and with a mean phonon of 51 meV the length √(ħ/2mω) is 5.4 Å. The polaron is bound by 126 meV, and its mass is 4.0. With the band's anisotropy, the coupling adds to the polaron's mass, to first order, as α = 4.02 would in a round band. By direction and band, the masses run from about 0.64 to 12 or more, so one mass stands for them only roughly. So heavy a carrier, with so short a length, may really be a small polaron, which this model doesn't describe. The band is no ellipsoid, and by a rough estimate its warping could change the polaron's mass by over a fifth. So the polaron's mass counts as no value.", "Each band within 0.12 eV of an edge is calculated out to 0.4 Å⁻¹ from it, and interpolated smoothly between the calculated directions. The conductivity mass is from the carriers' mean squared speed in those bands, by Boltzmann's weights. Their kT is set to two fifths of the phonons' energy, so that a parabolic band's current would be carried at that energy.", "For the coupling and the range of masses, a band is taken as a parabola in each direction, which understates α and the polaron's mass where it flattens further out. Where it doesn't reach the phonons' energy, the parabola is fitted where it comes nearest to that, and is rough. In the coupling, a split-off band counts by its Boltzmann factor at 300 K, or is left out if it's over 0.04 eV away and flat in some direction. A polaron's mass is the conductivity mass times the factor that Feynman's whole solution gives for the ellipsoid that best fits its band.", "With so narrow a calculated gap, ε∞ and a light band's mass can be far off, and the polarons' values with them.", "The remaining notes are on the crystal's structure and ground state.", "At its size, the gap in r²SCAN is typically 20 to 40% too narrow, by our tests, and can be under half the real one."]}, "run_times": {"this_property": ["r²SCAN DFPT Γ-point phonons, permittivity and Born charges with their ground state (14 atoms, 96 k-points, 8×8×8 k-mesh for the field's response in a reduced basis): 12 min on 16 vCPUs (AMD EPYC).", "r²SCAN single point with band energies, 2 runs (14 atoms, 96 k-points): 5 s (bands at 71 k-points) and 6 s (bands at 49 k-points) on 16 vCPUs (AMD EPYC).", "r²SCAN single point with band energies, 2 runs (14 atoms, 96 k-points): 19 s (bands at 1 k-point) and 74 s (bands at 169 k-points) on 4 vCPUs (Intel Xeon).", "Together these used 3.4 vCPU-hours."]}}